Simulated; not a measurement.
{"formula": "Ca2GeSe4", "space_group": "Pnma", "property": "refractive index and optical absorption", "method": {"name": "r²SCAN+rVV10 by independent particles, moved to HSE06's gap, without excitons, local fields, phonons or spin–orbit coupling", "program": "dft", "known_error": "In our tests on 54 crystals with direct gaps over 1.2 eV, it missed the refractive index measured below the gap by 3% on average, while Abbe numbers were about a quarter too high, and absorption near the edge was often only half the measured."}, "notes": ["The onsets share the error of HSE06's gap. In our tests on 150 semiconductors to which it gave 1 to 4 eV, HSE06 missed the measured gap by 0.3 eV on average, and was up to about 1 eV too narrow in ionic ones.", "Coordinates of k are in the reciprocal axes of the conventional cell.", "The remaining notes are on the crystal's structure and ground state.", "The gap in r²SCAN+rVV10 is typically 20 to 30% too narrow, by our tests."], "caution": "Some of these results are doubtful; see the notes after them.", "structure": {"cell": {"a": 14.154, "b": 8.543, "c": 6.61}, "sites": [["Ca", "4a", 0, 0, 0], ["Ca", "4c", 0.2272, 0.25, 0.4786], ["Ge", "4c", 0.4077, 0.25, 0.9027], ["Se", "4c", 0.0622, 0.25, 0.7356], ["Se", "4c", 0.408, 0.25, 0.2557], ["Se", "8d", 0.1713, 0.5343, 0.2533]], "relaxed_in": "r²SCAN+rVV10", "starting_structure": "a guess, made by putting other elements into another crystal's structure, and relaxing or resizing it with learned potentials"}, "values": {"refractive_index_at_long_wavelengths": 2.27, "electronic_permittivity": 5.17, "refractive_index_at_589_nm": 2.41, "refractive_index_at_589_nm_by_polarisation": {"along a": 2.39, "along b": 2.36, "along c": 2.48}, "birefringence_at_long_wavelengths": 0.093, "birefringence_at_589_nm": 0.121, "abbe_number": 11, "onset_of_direct_absorption_at_1_per_μm_eV": 3.08, "onset_above_band_gap_eV": 0.31, "onset_of_direct_absorption_at_10_per_μm_eV": 3.3, "direct_absorption_at_589_nm_per_μm": 0, "efficiency_of_an_ideal_solar_cell_0.5_μm_thick_by_direct_absorption_percent": 3.6}, "ground_state": {"method": "r²SCAN+rVV10", "program": "dft", "energy_above_hull_meV_per_atom": 20, "magnetic_order": "none"}, "notes_on_the_results": {"notes": ["Every transition is moved up by 0.64 eV, which makes the least direct gap 2.87 eV, as in HSE06. The band gap in HSE06 is 2.77 eV, and without phonons nothing is absorbed between the two.", "The transition across r²SCAN+rVV10's least direct gap, at a point near k = (0, 0, 0.4), is weak: its Kane energy 2|p|²/m is 0.05 eV, as a mean over polarisations (0.00 along a, 0.14 along b and 0.00 along c). That is summed over the 2 transitions within about 0.03 eV of the lowest. The first transition at that point whose mean Kane energy is 1 eV or more lies 0.70 eV higher.", "Some polarisation reaches 1 per μm at 3.07 eV, and at 3.16 eV all of them do, a spread of 0.09 eV. By axis, it is first reached at 3.07 eV along a, 3.08 eV along b and 3.16 eV along c.", "Up to 10 eV, the mean ε₂, smoothed by 0.1 eV, has peaks of 3.9 at 3.9 eV and 11 at 6.3 eV.", "Sunlight (AM1.5G) offers 3.4 mA/cm² above the band gap of 2.77 eV, of which a film 500 nm thick on a mirror, with no reflection at its front, absorbs 1.6 by direct transitions. With only the radiative loss of a perfect absorber with that gap, a film's efficiency would be 3.6%.", "Spin–orbit coupling, which is left out, narrows the least direct gap by 0.13 eV, and may move the onsets by as much. The Abbe number would be lower, with the edge so near to blue light.", "The remaining notes are on the crystal's structure and ground state.", "Learned potentials relaxed some other structures of this formula and put them higher, and DFT didn't calculate them, so one may still be lower."]}, "run_times": {"this_property": ["HSE06 single point with band energies (28 atoms, 8 k-points, bands at 7 k-points): 30 s on 32 vCPUs (AMD EPYC).", "r²SCAN+rVV10 single point with independent-particle optics (28 atoms, 24 k-points, 12-point k-mesh for the optics, 377 bands, k·p interpolation between the k-points): 1.7 min on 16 vCPUs (AMD EPYC).", "r²SCAN+rVV10 single point with independent-particle optics (28 atoms, 24 k-points, 1 k-point for the optics, 92 empty bands): 37 s on 16 vCPUs (AMD EPYC).", "Together these used 53 vCPU-minutes."]}}